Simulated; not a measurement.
{"formula": "RbBa2Cr2F11", "space_group": "I4/mmm", "property": "Bader charges", "method": {"name": "r²SCAN+U (U = 1 eV on Cr), with Bader's analysis of the density", "program": "our DFT code", "known_error": "In our tests on over 100 crystals, our DFT code's and VASP's mean charges of an element differed by 0.01 e in the median, and by about 0.3 e at most, in perchlorates, where our DFT code's match a calculation with all the electrons."}, "notes": ["A Bader charge is not an oxidation state: in a salt it's usually smaller, and in an alloy it also counts how the atoms share the space.", "Our own script averages the atoms' charges, and gives any maximum of the density on a bond between two like atoms of a non-metal or metalloid to those atoms.", "The remaining notes are on the crystal's structure and ground state.", "In our tests on five chlorides and bromides, the gap in r²SCAN with a U was up to 1.5 eV too narrow. We have tested no fluoride, whose gap may be several eV too narrow.", "r²SCAN+U can choose the wrong magnetic order, or give one to a crystal that really has none."], "values": {"mean_charges_e": {"Rb": 0.94, "Ba": 1.74, "Cr": 2.04, "F": -0.77}, "mean_basin_volumes_Å3": {"Rb": 28.4, "Ba": 22.5, "Cr": 7.4, "F": 14.9}}, "structure": {"cell": {"a": 5.927, "c": 15.257}, "sites": [["Rb", "2a", 0, 0, 0], ["Ba", "4d", 0, 0.5, 0.25], ["Cr", "4e", 0, 0, 0.3756], ["F", "2b", 0, 0, 0.5], ["F", "4e", 0, 0, 0.2509], ["F", "16m", 0.2276, 0.2276, 0.368]], "relaxed_in": "r²SCAN+U (U = 1 eV on Cr)", "starting_structure": "a calculated one, made by putting other elements into a structure from the Materials Project or the Crystallography Open Database and relaxing it with the learned potential PET-OMat"}, "ground_state": {"method": "r²SCAN+U", "program": "our DFT code", "energy_above_hull_meV_per_atom": 1, "magnetic_order": "antiferromagnetic"}, "notes_on_the_results": {"notes": ["The basins leave out 6% of the cell, where the density is under 0.001 electrons per bohr³."]}, "run_times": {"this_property": ["Our DFT code, r²SCAN+U single point with Bader charges (16 atoms, 147 k-points, spin-polarised): 83 s on 4 vCPUs (Intel Xeon)."]}}